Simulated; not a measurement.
{"formula": "NaBe2GaCl6", "space_group": "C2/c", "property": "Bader charges", "method": {"name": "r²SCAN, with Bader's analysis of the density", "program": "our DFT code", "known_error": "In our tests on over 100 crystals, our DFT code's and VASP's mean charges of an element differed by 0.01 e in the median, and by about 0.3 e at most, in perchlorates, where our DFT code's match a calculation with all the electrons."}, "notes": ["A Bader charge is not an oxidation state: in a salt it's usually smaller, and in an alloy it also counts how the atoms share the space.", "Our own script averages the atoms' charges, and gives any maximum of the density on a bond between two like atoms of a non-metal or metalloid to those atoms.", "The remaining notes are on the crystal's structure and ground state.", "The gap of a halide in r²SCAN is typically 25 to 35% too narrow, by our tests."], "structure": {"cell": {"a": 12.505, "b": 11.507, "c": 6.54, "beta": 105.52}, "sites": [["Na", "4e", 0, 0.1045, 0.25], ["Be", "8f", 0.2136, 0.4138, 0.2533], ["Ga", "4e", 0, 0.6959, 0.25], ["Cl", "8f", 0.1213, 0.0852, 0.6653], ["Cl", "8f", 0.1509, 0.2575, 0.1694], ["Cl", "8f", 0.1485, 0.4688, 0.504]], "relaxed_in": "r²SCAN", "starting_structure": "a calculated one from the Alexandria database"}, "values": {"mean_charges_e": {"Na": 0.89, "Be": 1.73, "Ga": 0.78, "Cl": -0.85}, "mean_basin_volumes_Å3": {"Na": 9.0, "Be": 1.9, "Ga": 24.2, "Cl": 31.6}}, "ground_state": {"method": "r²SCAN", "program": "our DFT code", "energy_above_hull_meV_per_atom": 63, "magnetic_order": "none"}, "run_times": {"this_property": ["Our DFT code, r²SCAN single point with Bader charges (20 atoms, 90 k-points): 14 s on 16 vCPUs (Intel Xeon)."]}}